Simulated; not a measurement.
{"formula": "NaNbSe2", "space_group": "P6_3/mmc", "property": "electronic permittivity and Born charges", "method": {"name": "HSE06 perturbation theory, with the ions held, on the structure from r²SCAN", "program": "dft", "known_error": "In our tests of HSE06 on 19 crystals without moments, the electronic permittivity was typically 2% from the measured one, and at worst 35% too low."}, "notes": ["Those differ slightly, which adds to the error of any difference between the runs, and can by itself fail a check.", "The indices and the reflectance, at normal incidence, hold well below the gap and above the vibrations, and the polarisability is by Clausius and Mossotti's relation. A single permittivity is a mean over directions, and the single index and the reflectance follow from the mean electronic permittivity. The principal indices are listed lowest first, and the birefringence is their spread.", "Tensors have x along a and y in the plane of a and b, and a Born tensor is that of the atom at its site's listed position, with a row for each direction of the field.", "The structure's stability wasn't tested in HSE06."], "caution": "Some of these results are doubtful; see the notes after them.", "values": {"electronic_permittivity": 11.6, "refractive_index": 3.41, "principal_refractive_indices": [2.424, 3.807, 3.807], "birefringence": 1.384, "reflectance_below_the_gap": 0.299, "electronic_polarisability_Å3_per_formula_unit": 15.2, "electronic_permittivity_tensor": [[14.5, 0, 0], [0, 14.5, 0], [0, 0, 5.87]], "born_charges_e": [{"site": "Na", "mean": 1.27, "tensor": [[0.93, 0, 0], [0, 0.93, 0], [0, 0, 1.96]]}, {"site": "Nb", "mean": -0.53, "tensor": [[-0.74, 0, 0], [0, -0.74, 0], [0, 0, -0.13]]}, {"site": "Se", "mean": -0.37, "tensor": [[-0.09, 0, 0], [0, -0.09, 0], [0, 0, -0.92]]}]}, "structure": {"cell": {"a": 3.565, "c": 14.838}, "sites": [["Na", "2a", 0, 0, 0], ["Nb", "2b", 0, 0, 0.25], ["Se", "4f", "1/3", "2/3", 0.1395]], "relaxed_in": "r²SCAN", "starting_structure": "a calculated one from the Materials Project"}, "ground_state": {"method": "r²SCAN", "program": "dft", "energy_above_hull_meV_per_atom": 0, "magnetic_order": "none"}, "notes_on_the_results": {"notes": ["The field's k-mesh was a little too coarse. So HSE06's response is corrected by two thirds of the change that r²SCAN shows from that mesh to a converged one, since HSE06's electronic permittivity changed by about that share in our tests. Uncorrected, the mean electronic permittivity is 11.48.", "Where the gap without exact exchange is narrow or closed, as it is here, HSE06's electronic permittivity can be far off.", "The remaining notes are on the crystal's structure and ground state.", "At its size, the gap in r²SCAN is typically 20 to 40% too narrow, by our tests, and can be under half the real one."]}, "run_times": {"this_property": ["HSE06 single point (8 atoms, 72 k-points): 16 s on 16 vCPUs (AMD EPYC).", "HSE06 DFPT permittivity and Born charges with their ground state (8 atoms, 72 k-points): 6.5 min on 16 vCPUs (AMD EPYC).", "r²SCAN DFPT permittivity and Born charges with their ground state (8 atoms, 72 k-points): 99 s on 4 vCPUs (AMD EPYC).", "r²SCAN DFPT permittivity and Born charges with their ground state (8 atoms, 243 k-points, further k-points of its own for the field's response): 15 s on 16 vCPUs (AMD EPYC).", "Together these used 2.0 vCPU-hours."]}}